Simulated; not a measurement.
{"formula": "Ca2Pt4Ga3Bi", "space_group": "P-4m2", "property": "Bader charges", "method": {"name": "r²SCAN, with Bader's analysis of the density", "program": "our DFT code", "known_error": "In our tests on over 100 crystals, our DFT code's and VASP's mean charges of an element differed by 0.01 e in the median, and by about 0.3 e at most, in perchlorates, where our DFT code's match a calculation with all the electrons."}, "notes": ["Sites are numbered by element in the order of the structure's list, and are given only where an element's atoms differ by 0.05 e or more.", "A Bader charge is not an oxidation state: in a salt it's usually smaller, and in an alloy it also counts how the atoms share the space.", "Our own script averages the atoms' charges, and gives any maximum of the density on a bond between two like atoms of a non-metal or metalloid to those atoms.", "Electrons between the atoms, as in an electride, count as an atom's unless the density has a maximum there.", "The values leave out spin–orbit coupling."], "values": {"mean_charges_e": {"Ca": 1.47, "Pt": -1.15, "Ga": 0.46, "Bi": 0.27}, "charges_of_unlike_sites_e": {"Pt1": -0.91, "Pt2": -0.91, "Pt3": -1.39, "Ga1": 0.36, "Ga2": 0.51}, "mean_basin_volumes_Å3": {"Ca": 13.8, "Pt": 25.7, "Ga": 15.0, "Bi": 23.6}}, "structure": {"cell": {"a": 4.219, "c": 11.195}, "sites": [["Ca", "2g", 0, 0.5, 0.2404], ["Pt", "1a", 0, 0, 0], ["Pt", "1b", 0.5, 0.5, 0], ["Pt", "2g", 0, 0.5, 0.6587], ["Ga", "1c", 0.5, 0.5, 0.5], ["Ga", "2g", 0, 0.5, 0.8749], ["Bi", "1d", 0, 0, 0.5]], "relaxed_in": "r²SCAN", "starting_structure": "a calculated one from the Alexandria database"}, "ground_state": {"method": "r²SCAN", "program": "our DFT code", "energy_above_hull_meV_per_atom": 90, "magnetic_order": "none"}, "run_times": {"this_property": ["Our DFT code, r²SCAN single point with Bader charges (10 atoms, 432 k-points): 53 s on 4 vCPUs (Intel Xeon)."]}}